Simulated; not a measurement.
{"series": "A free film of a compound in the phase antipolar orthorhombic (Pbca) with (210) faces, 8 layers of cations thick, at its crystal's own lattice, bare", "what_changes": "the compound", "about": "These values are gathered from the members' own records, and the series may have further members that aren't given here. A pair of members is compared in the methods that have both. The methods disagree on it if two put it in opposite orders, each by more than any stated margin, and it's otherwise too close to tell if one is within that margin. Signs are counted likewise. A percentage is null where the mean size is within the margin. Agreement between methods doesn't show that they're right.", "quantities": [{"quantity": "the mean surface energy of its two faces, in J/m²", "methods_and_checks": ["Single points, in VASP unless another code is named, on r²SCAN+rVV10 structures that the learned potential PET-MAD searched, at 0 K with static nuclei. One-shot HSE06 is HSE06's energy and levels on r²SCAN+rVV10's orbitals, without self-consistency. r²SCAN+rVV10's bare surface energies, as means over Wulff shapes, against 17 measured on oxides, nearly all by calorimetry on powders: 28% off on average (our mark is 25%), and 7 are too large in size; the changes between them are 79% off (mark 50%), and 37 of 49 go the right way. This missed our marks. The measurements disagree too: monoclinic ZrO2 has 3.45 J/m² by its heat of solution (Radha et al., 2009), and 1.93 by that of adsorbing water (Drazin and Castro, 2015). r²SCAN+rVV10's shifts of the outer atoms, against 18 from diffraction on TiO2, Al2O3, MgO and ZnO: 64% off on average (our mark is 40%), and 12 are too large in size; 16 of 18 have the right sign. This missed our marks. A search with twice the effort, from another seed, found a lower form, by over 0.02 J/m², in 0 of 40 bare films that keep their phase. The largest gain was 0.00 J/m², or 0% of their mean surface energy. The records give the forms so found, but a film with no such start may have missed as much."], "members": [{"member": "HfO2", "r²SCAN+rVV10": 2.061, "r²SCAN": 1.804, "PBEsol": 1.663, "LDA": 1.859, "one-shot HSE06": 1.65}, {"member": "ZrO2", "r²SCAN+rVV10": 1.872, "r²SCAN": 1.634, "PBEsol": 1.504, "LDA": 1.703, "one-shot HSE06": 1.506}, {"member": "Hf0.5Zr0.5O2", "r²SCAN+rVV10": 1.964, "r²SCAN": 1.717, "PBEsol": 1.582, "LDA": 1.778, "one-shot HSE06": 1.577}], "agreement": {"margin": 0.02, "all methods": {"on_each_member's_sign": {"agree": 3, "disagree": 0}, "on_each_pair's_order": {"agree": 3, "disagree": 0}}, "r²SCAN against r²SCAN+rVV10": {"on_each_member's_sign": {"agree": 3, "disagree": 0}, "on_each_pair's_order": {"agree": 3, "disagree": 0}, "mean_difference": -0.247, "mean_absolute_difference_as_percent_of_the_mean_size": 12.6, "mean_absolute_difference_in_changes_between_members_as_percent_of_their_mean_size": 10.1}, "PBEsol against r²SCAN+rVV10": {"on_each_member's_sign": {"agree": 3, "disagree": 0}, "on_each_pair's_order": {"agree": 3, "disagree": 0}, "mean_difference": -0.383, "mean_absolute_difference_as_percent_of_the_mean_size": 19.5, "mean_absolute_difference_in_changes_between_members_as_percent_of_their_mean_size": 15.9}, "LDA against r²SCAN+rVV10": {"on_each_member's_sign": {"agree": 3, "disagree": 0}, "on_each_pair's_order": {"agree": 3, "disagree": 0}, "mean_difference": -0.186, "mean_absolute_difference_as_percent_of_the_mean_size": 9.4, "mean_absolute_difference_in_changes_between_members_as_percent_of_their_mean_size": 17.5}, "one-shot HSE06 against r²SCAN+rVV10": {"on_each_member's_sign": {"agree": 3, "disagree": 0}, "on_each_pair's_order": {"agree": 3, "disagree": 0}, "mean_difference": -0.388, "mean_absolute_difference_as_percent_of_the_mean_size": 19.7, "mean_absolute_difference_in_changes_between_members_as_percent_of_their_mean_size": 23.8}}}, {"quantity": "the film's energy over the compound's usual crystal, in meV per cation", "methods_and_checks": ["Single points, in VASP unless another code is named, on r²SCAN+rVV10 structures that the learned potential PET-MAD searched, at 0 K with static nuclei. One-shot HSE06 is HSE06's energy and levels on r²SCAN+rVV10's orbitals, without self-consistency. r²SCAN+rVV10's bare surface energies, as means over Wulff shapes, against 17 measured on oxides, nearly all by calorimetry on powders: 28% off on average (our mark is 25%), and 7 are too large in size; the changes between them are 79% off (mark 50%), and 37 of 49 go the right way. This missed our marks. The measurements disagree too: monoclinic ZrO2 has 3.45 J/m² by its heat of solution (Radha et al., 2009), and 1.93 by that of adsorbing water (Drazin and Castro, 2015). r²SCAN+rVV10's shifts of the outer atoms, against 18 from diffraction on TiO2, Al2O3, MgO and ZnO: 64% off on average (our mark is 40%), and 12 are too large in size; 16 of 18 have the right sign. This missed our marks. A search with twice the effort, from another seed, found a lower form, by over 0.02 J/m², in 0 of 40 bare films that keep their phase. The largest gain was 0.00 J/m², or 0% of their mean surface energy. The records give the forms so found, but a film with no such start may have missed as much."], "members": [{"member": "HfO2", "r²SCAN+rVV10": 609.1, "r²SCAN": 556.3, "PBEsol": 514.4, "LDA": 556.6, "one-shot HSE06": 525.3}, {"member": "ZrO2", "r²SCAN+rVV10": 561.8, "r²SCAN": 511.9, "PBEsol": 475.5, "LDA": 518.4, "one-shot HSE06": 489.7}, {"member": "Hf0.5Zr0.5O2", "r²SCAN+rVV10": 584.5, "r²SCAN": 533.1, "PBEsol": 494.2, "LDA": 536.5, "one-shot HSE06": 506.8}], "agreement": {"margin": 3.0, "all methods": {"on_each_member's_sign": {"agree": 3, "disagree": 0}, "on_each_pair's_order": {"agree": 3, "disagree": 0}}, "r²SCAN against r²SCAN+rVV10": {"on_each_member's_sign": {"agree": 3, "disagree": 0}, "on_each_pair's_order": {"agree": 3, "disagree": 0}, "mean_difference": -51.4, "mean_absolute_difference_as_percent_of_the_mean_size": 8.8, "mean_absolute_difference_in_changes_between_members_as_percent_of_their_mean_size": 6.1}, "PBEsol against r²SCAN+rVV10": {"on_each_member's_sign": {"agree": 3, "disagree": 0}, "on_each_pair's_order": {"agree": 3, "disagree": 0}, "mean_difference": -90.4, "mean_absolute_difference_as_percent_of_the_mean_size": 15.5, "mean_absolute_difference_in_changes_between_members_as_percent_of_their_mean_size": 17.8}, "LDA against r²SCAN+rVV10": {"on_each_member's_sign": {"agree": 3, "disagree": 0}, "on_each_pair's_order": {"agree": 3, "disagree": 0}, "mean_difference": -48.0, "mean_absolute_difference_as_percent_of_the_mean_size": 8.2, "mean_absolute_difference_in_changes_between_members_as_percent_of_their_mean_size": 19.2}, "one-shot HSE06 against r²SCAN+rVV10": {"on_each_member's_sign": {"agree": 3, "disagree": 0}, "on_each_pair's_order": {"agree": 3, "disagree": 0}, "mean_difference": -77.9, "mean_absolute_difference_as_percent_of_the_mean_size": 13.3, "mean_absolute_difference_in_changes_between_members_as_percent_of_their_mean_size": 24.7}}}, {"quantity": "the film's gap, in eV", "methods_and_checks": ["Single points, in VASP unless another code is named, on r²SCAN+rVV10 structures that the learned potential PET-MAD searched, at 0 K with static nuclei. One-shot HSE06 is HSE06's energy and levels on r²SCAN+rVV10's orbitals, without self-consistency. The crystals' ionisation energies in HSE06, one-shot or self-consistent, against 9 from photoemission on oxides and GaN: 7% off on average (our mark is 10%), and 3 are too large in size; the changes between them are 71% off (mark 50%), and 24 of 27 go the right way. This missed our marks. A search with twice the effort, from another seed, found a lower form, by over 0.02 J/m², in 0 of 40 bare films that keep their phase. The largest gain was 0.00 J/m², or 0% of their mean surface energy. The records give the forms so found, but a film with no such start may have missed as much. One-shot gaps are wider than self-consistent ones by 10% in TiO2, 32% in CeO2, and within 5% of them in our other compounds that had both."], "members": [{"member": "HfO2", "r²SCAN+rVV10": 4.27, "one-shot HSE06": 5.25}, {"member": "ZrO2", "r²SCAN+rVV10": 3.98, "one-shot HSE06": 5.18}, {"member": "Hf0.5Zr0.5O2", "r²SCAN+rVV10": 3.97, "one-shot HSE06": 5.19}], "agreement": {"margin": 0.05, "one-shot HSE06 against r²SCAN+rVV10": {"on_each_member's_sign": {"agree": 3, "disagree": 0}, "on_each_pair's_order": {"agree": 2, "disagree": 0, "too_close_to_tell": 1}, "mean_difference": 1.13, "mean_absolute_difference_as_percent_of_the_mean_size": 27.8, "mean_absolute_difference_in_changes_between_members_as_percent_of_their_mean_size": 80.0}}}, {"quantity": "the crystal's ionisation energy through the film's faces, as their mean, in eV", "methods_and_checks": ["Single points, in VASP unless another code is named, on r²SCAN+rVV10 structures that the learned potential PET-MAD searched, at 0 K with static nuclei. One-shot HSE06 is HSE06's energy and levels on r²SCAN+rVV10's orbitals, without self-consistency. The crystals' ionisation energies in HSE06, one-shot or self-consistent, against 9 from photoemission on oxides and GaN: 7% off on average (our mark is 10%), and 3 are too large in size; the changes between them are 71% off (mark 50%), and 24 of 27 go the right way. This missed our marks. A search with twice the effort, from another seed, found a lower form, by over 0.02 J/m², in 0 of 40 bare films that keep their phase. The largest gain was 0.00 J/m², or 0% of their mean surface energy. The records give the forms so found, but a film with no such start may have missed as much. One-shot gaps are wider than self-consistent ones by 10% in TiO2, 32% in CeO2, and within 5% of them in our other compounds that had both."], "members": [{"member": "HfO2", "r²SCAN+rVV10": 6.39, "one-shot HSE06": 7.15}, {"member": "ZrO2", "r²SCAN+rVV10": 6.26, "one-shot HSE06": 7.01}, {"member": "Hf0.5Zr0.5O2", "r²SCAN+rVV10": 6.32, "one-shot HSE06": 7.07}], "agreement": {"margin": 0.05, "one-shot HSE06 against r²SCAN+rVV10": {"on_each_member's_sign": {"agree": 3, "disagree": 0}, "on_each_pair's_order": {"agree": 3, "disagree": 0}, "mean_difference": 0.753, "mean_absolute_difference_as_percent_of_the_mean_size": 11.9, "mean_absolute_difference_in_changes_between_members_as_percent_of_their_mean_size": 7.7}}}, {"quantity": "the mean surface stress, in N/m", "methods_and_checks": ["Single points, in VASP unless another code is named, on r²SCAN+rVV10 structures that the learned potential PET-MAD searched, at 0 K with static nuclei. One-shot HSE06 is HSE06's energy and levels on r²SCAN+rVV10's orbitals, without self-consistency. It hasn't been checked against measurements. A search with twice the effort, from another seed, found a lower form, by over 0.02 J/m², in 0 of 40 bare films that keep their phase. The largest gain was 0.00 J/m², or 0% of their mean surface energy. The records give the forms so found, but a film with no such start may have missed as much."], "members": [{"member": "HfO2", "r²SCAN+rVV10": -1.05}, {"member": "ZrO2", "r²SCAN+rVV10": -1.01}, {"member": "Hf0.5Zr0.5O2", "r²SCAN+rVV10": -1.05}]}]}